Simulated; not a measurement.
{"formula": "EuScO3", "space_group": "Pnma", "property": "relaxed structure and formation energy", "method": {"name": "r²SCAN", "program": "dft", "known_error": "On oxides and halides in our tests, it missed measured formation enthalpies by 0.07 eV per atom and volumes by 1% on average. Its competing phases and elements may have used one too. Put on one zero, their energies agreed within 0.13 meV per atom in nine of ten, but about one magnetic run in fifty ended in another state."}, "notes": ["A learned potential took the relaxation's first steps, and DFT finished it. No distortion of lower symmetry was looked for, except any that an order of spins or orbitals brings, so the crystal may be unstable against one.", "The hull is built from a list of measured and predicted phases of these elements, in the same method. Most of those were relaxed by a learned potential and then loosely by DFT, which in a few left the potential's cell as it was.", "In our tests the cohesive energies of 22 transition metals missed by 0.4 eV per atom on average, and a compound carries its elements' errors in proportion.", "A label such as O1 counts that element's sites, in the structure's order.", "r²SCAN puts Eu's filled 4f levels too high, which narrows the gap of a compound of divalent Eu or closes it, and its volume can be 5% too small. It also binds trivalent Eu too weakly, by about 0.6 eV for each Eu atom beyond its usual error, in our test against measurement.", "Beside the open 4f shell of trivalent Ce, Eu or Yb, the gap in r²SCAN usually opens at the 4f levels, and was 4 to 8 times too narrow in our tests on five oxides.", "r²SCAN can choose the wrong magnetic order, or give one to a crystal that really has none."], "caution": "Some of these results are doubtful; see the notes after them.", "structure": {"cell": {"a": 5.744, "b": 7.932, "c": 5.545}, "sites": [["Eu", "4c", 0.0522, 0.25, 0.4929], ["Sc", "4a", 0, 0, 0], ["O", "4c", 0.4548, 0.25, 0.611], ["O", "8d", 0.1881, 0.555, 0.6868]], "relaxed_in": "r²SCAN", "before_relaxation": {"source": "a calculated one from the Materials Project", "space_group": "Pnma", "cell": {"a": 5.816, "b": 8.023, "c": 5.601}, "sites": [["Eu", "4c", 0.0555, 0.25, 0.4855], ["Sc", "4a", 0, 0, 0], ["O", "4c", 0.4537, 0.25, 0.6135], ["O", "8d", 0.1979, 0.5596, 0.6964]]}}, "values": {"formation_energy_eV_per_atom": -3.493, "energy_above_hull_meV_per_atom": 5, "cohesive_energy_eV_per_atom": 6.44, "band_gap_eV": 0.41, "gap_is_direct": false, "least_direct_gap_eV": 0.48, "density_g_per_cm3": 6.44, "volume_Å3_per_atom": 12.63, "magnetic_order": "ferromagnetic", "kind_of_order_is_decided_in_this_method": true, "net_moment_μB_per_formula_unit": 6.0, "dimensions_of_bonding": 3, "is_polar": false, "nearest_neighbours_Å": {"Sc–O": 2.09, "Eu–O": 2.27}, "neighbours": {"Eu": "8 O (4 at 2.27 to 2.40 and 4 at 2.74 to 2.76 Å) [2 more O at 3.39 to 3.49 Å]", "Sc": "6 O (4 at 2.09 and 2 at 2.11 Å) [ScO₆ octahedron, angles 87 to 93°]", "O1": "2 Sc at 2.09 Å and 2 Eu at 2.27 and 2.40 Å", "O2": "2 Sc at 2.09 and 2.11 Å and 3 Eu (1 at 2.30, 1 at 2.74 and 1 at 2.76 Å)"}, "shortest_distances_of_other_pairs_Å": {"Eu–Sc": 3.25, "Eu–Eu": 3.94, "Sc–Sc": 3.97}, "lowest_mixture_of_other_formulas": [{"formula": "Eu2O3", "space_group": "Ia-3", "share_of_atoms": 0.5, "formation_energy_eV_per_atom": -3.137}, {"formula": "Sc2O3", "space_group": "Ia-3", "share_of_atoms": 0.5, "formation_energy_eV_per_atom": -3.857, "structure_is_from": "the Materials Project"}], "energy_above_that_mixture_meV_per_atom": 5}, "measured": ["Measured: volume 12.59 Å³/atom (diffraction)."], "notes_on_the_results": {"notes": ["Through its 8 O, Eu shares faces with 2 Sc, edges with 4 Eu and 4 Sc, and corners with 6 Eu and 2 Sc. Through its 6 O, Sc shares faces with 2 Eu, edges with 4 Eu, and corners with 2 Eu and 6 Sc (Sc–O–Sc 143°).", "The formation energy is relative to distorted bcc Eu (antiferromagnetic in r²SCAN), hcp Sc (ferromagnetic in r²SCAN, unlike the real metal; the moments lower that metal by about 40 meV per Sc atom) and O₂ molecules.", "Another structure of this formula, one built by analogy in space group P6_3cm, lies 8 meV per atom above the crystal.", "The relaxed crystal is itself among the listed phases, one from the Materials Project, and the Materials Project or the COD lists a sample in its space group.", "Its Eu has a moment of about 6 μB, which marks it as trivalent, or nearly so. The real trivalent ion has no moment in its ground state, since its orbital moment, which is left out here, cancels its spin. r²SCAN also puts its one empty majority-spin 4f level at or just above the Fermi level, which closes any real gap or makes it far too narrow.", "The band gap is indirect, from Γ to a point near k = (0, 0, 0.43). Both edges of the gap belong to the majority spin. The least direct gap within one spin lies at a point near k = (0, 0, 0.28). Here k is in the reciprocal axes of the conventional cell."]}, "run_times": {"relaxation_and_ground_state": ["r²SCAN single point, 8 runs (20 atoms, spin-polarised): from 19 s to 39 s (both of those: 72 k-points, light settings) on 4 vCPUs (AMD EPYC), summing to 3.6 min.", "r²SCAN single point, 18 runs (spin-polarised): from 10 s (20 atoms, 72 k-points, light settings) to 53 s (40 atoms, 80 k-points) on 16 vCPUs (AMD EPYC), summing to 7.6 min.", "r²SCAN relaxation (20 atoms, 72 k-points, spin-polarised, 6 steps): 24 s on 16 vCPUs (AMD EPYC).", "r²SCAN single point with band energies, 2 runs (20 atoms, 160 k-points, spin-polarised): 23 s (bands at 28 k-points) and 37 s (bands at 116 k-points) on 16 vCPUs (AMD EPYC).", "Together these used 2.6 vCPU-hours."]}}